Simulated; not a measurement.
{"fragment": "Cl2", "formula": "Cl2", "face": "tetragonal WSi₂(112)", "about": "Part of a network of reactions for the thermal atomic layer deposition of WSi2 on itself. The slab was cut from the crystal at rev-vdW-DF2's lattice (a = 3.226, c = 7.858 Å), and is 8.4 Å thick, with its lowest 57% of atoms held and Si outermost. In rev-vdW-DF2 it had the lowest surface energy of 19 endings of 9 low-index faces that aren't polar, each in its smallest cell, at chemical potentials midway between those of the film's equilibria with its two neighbouring solids. In rev-vdW-DF2's tests of this slab with Cl, CO and an adatom, a finer k-mesh than the energies' moved an energy of adsorption by up to 0.005 eV (0.3%), a wider cell (where the site was the same) by 0.04 eV (2.4%), and more held layers by 0.09 eV (5.5%), where the percentages are of those energies' mean size. Its outer atoms shift off their symmetric places, in patterns that lie within 0.02 eV a cell of one another. The film is taken to be this form of the crystal, though it may grow in another, or be amorphous.", "method": "Plane-wave PAW DFT. rev-vdW-DF2 made the structures and vibrations, from starts that learned potentials proposed, and r²SCAN+rVV10, optB88-vdW and RPBE are single points on those structures. optB88-vdW is close kin to rev-vdW-DF2, so their agreement shows little, and RPBE has no dispersion, so it binds large fragments too weakly. A star marks what is adsorbed. Each fragment is alone in its cell on a clean face, where a film that grows is crowded and rough. Energies are electronic, with no zero-point energy unless they say so. The slab is W24Si60, with its lowest 48 atoms held, in a cell of 1.24 nm² by 25 Å, with a dipole correction. Its k-mesh is 2×2 shifted for structures and 3×3 for energies, which are extrapolated from a Gaussian smearing of 0.2 eV. Each energy had a search for lower electronic states. rev-vdW-DF2's also tested for a magnet, and the other methods have spin only where it found one. Free molecules and solids were relaxed in rev-vdW-DF2 too, in cells and meshes of their own, and each method has one cutoff for them and the slab. Atoms count as bonded within 1.22 times the sum of their covalent radii plus 0.1 Å, and hollows of different stacking aren't told apart. Wavenumbers are with the slab held still, so by the reduced mass the stretch of a bond to one of its atoms is too low, by up to about half where that atom is much the lighter.", "search": "The learned potential PET-MAD relaxed 40 starts, which were made by docking it at random sites. Another learned potential relaxed 48 more starts. DFT relaxed 3 of the proposed structures.", "known_errors": ["Against 9 binding energies of H, O and small molecules on Ru, Rh and Ir, derived from measurements, the mean absolute error was 0.33 eV (29% of the mean size) in rev-vdW-DF2, 0.49 (43%) in r²SCAN+rVV10, 0.33 (29%) in optB88-vdW and 0.29 (25%) in RPBE. In rev-vdW-DF2, all of them were too strong. RPBE's error is mostly that of NH₃ and two alkanes, which it binds too weakly or not at all. In rev-vdW-DF2, 7 differences between them of over 0.2 eV (0.61 on average) were 25% off, and 100% had the right sign. So rev-vdW-DF2 missed our pass mark (0.2 eV and 25%, with differences under 50% off and 85% right in sign). Trends between faces are barely tested. No measured case had a halogen, a precursor or a large ligand, or was on Mo or a compound.", "A random 75 early fragments were searched again, about three times as hard and from another seed. In rev-vdW-DF2 that found a state over 0.1 eV lower (3% of a mean formation energy) in 6 of them, by at most 0.8 eV. The larger ones among them had had about 50 to 65 starts on PET-MAD, where later ones have 112."], "first_starts_that_became_something_else_on_PET-MAD": {"2 Cl*": 40}, "outcome": "No minimum was found in which it stays whole. In rev-vdW-DF2 the lowest of its starts relaxed to 2 Cl*.", "run_times": ["a search for a fragment's poses with the learned potential PET-MAD (86 atoms): 159 s on 16 vCPUs (AMD EPYC).", "relaxations with a learned potential, and not DFT (86 atoms): 5 s on one shared H100.", "rev-vdW-DF2 relaxation of a slab, 4 runs (84 to 86 atoms): 26 to 156 s each on 16 vCPUs (AMD EPYC).", "rev-vdW-DF2 single point on a slab, with a search for lower electronic states, 2 runs (84 atoms): 16 to 170 s each on 16 vCPUs (AMD EPYC).", "r²SCAN+rVV10 single point on a slab, with a search for lower electronic states (84 atoms): 82 s on 16 vCPUs (AMD EPYC).", "optB88-vdW single point on a slab, with a search for lower electronic states (84 atoms): 29 s on 16 vCPUs (AMD EPYC).", "RPBE single point on a slab, with a search for lower electronic states (84 atoms): 19 s on 16 vCPUs (AMD EPYC)."]}